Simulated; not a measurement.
{"formula": "CaAgZnGe2", "space_group": "I-4m2", "property": "Bader charges", "method": {"name": "r²SCAN, with Bader's analysis of the density", "program": "our DFT code", "known_error": "In our tests on over 100 crystals, our DFT code's and VASP's mean charges of an element differed by 0.01 e in the median, and by about 0.3 e at most, in perchlorates, where our DFT code's match a calculation with all the electrons."}, "notes": ["A Bader charge is not an oxidation state: in a salt it's usually smaller, and in an alloy it also counts how the atoms share the space.", "Our own script averages the atoms' charges, and gives any maximum of the density on a bond between two like atoms of a non-metal or metalloid to those atoms.", "Electrons between the atoms, as in an electride, count as an atom's unless the density has a maximum there."], "structure": {"cell": {"a": 4.257, "c": 10.893}, "sites": [["Ca", "2a", 0, 0, 0], ["Ag", "2c", 0, 0.5, 0.25], ["Zn", "2d", 0, 0.5, 0.75], ["Ge", "4e", 0, 0, 0.3881]], "relaxed_in": "r²SCAN", "starting_structure": "a calculated one from the Alexandria database"}, "values": {"mean_charges_e": {"Ca": 1.43, "Ag": -0.32, "Zn": 0.21, "Ge": -0.66}, "mean_basin_volumes_Å3": {"Ca": 14.5, "Ag": 21.1, "Zn": 16.2, "Ge": 23.5}}, "ground_state": {"method": "r²SCAN", "program": "our DFT code", "energy_above_hull_meV_per_atom": 7, "magnetic_order": "none"}, "run_times": {"this_property": ["Our DFT code, r²SCAN single point with Bader charges (5 atoms, 864 k-points): 15 s on 4 vCPUs (AMD EPYC)."]}}